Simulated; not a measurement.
{"formula": "Li4TaNb3O12", "space_group": "R3", "property": "surface energy and band edges", "of": {"face": "(1 1 -2 0)", "terminations": ["half a plane of O, with half a plane of O at 0.65 Å and 2 O at 1.00 Å beneath it as cut", "half a plane of O, with half a plane of O at 0.65 Å and 2 O at 1.00 Å beneath it as cut"]}, "method": {"name": "r²SCAN on a slab, with HSE06 for the band edges that are marked so", "program": "dft", "known_error": "In our tests on ten faces, ionisation energies were on average 0.4 eV off in HSE06 and 0.8 in r²SCAN, and up to 1.1 and 1.7 too low (MgO), and seven faces' affinities 0.3 and 0.4 eV off on average, and up to 0.9 and 1.2; the surface energy is untested."}, "notes": ["The band edges are the crystal's own, and leave out the face's states in the gap, which either side may hold.", "The cut isn't flat, but goes round some atoms.", "The cut breaks 19.5 Li–O (2.04 to 2.26 Å), 7.3 Nb–O (2.12 Å) and 2.4 Ta–O (2.11 Å) bonds per nm², for the two new faces together.", "The slab's two sides end in the same planes, but their atoms may lie differently, so its energy and stress are their means, and any pair of numbers has one for each.", "The slab is bare and stoichiometric. A learned potential (PET-OMat) chose its cut and starting positions, from which r²SCAN relaxed it, with its middle held. A reconstruction may have been missed.", "The values leave out spin–orbit coupling.", "The remaining notes are on the crystal's structure and ground state.", "In a wide-gap oxide of Ti, V, Nb, Ta, Mo or W, the gap in r²SCAN is typically 0 to 15% below the measured edge of absorption, by our tests."], "values": {"mean_surface_energy_J_per_m2": 1.26, "ionisation_energy_eV": [8.46, 8.4], "electron_affinity_eV": [4.46, 4.4], "ionisation_energy_hse06_eV": [9.23, 9.18], "electron_affinity_hse06_eV": [4.19, 4.14], "filled_surface_states_above_valence_top_eV": 0.3, "mean_tensile_surface_stress_averaged_over_directions_N_per_m": 1.8, "outer_atoms_move_out_from_slab_middle_A": [{"O": -0.04}, {"O": {"least": -0.17, "greatest": -0.05}}]}, "structure": {"cell": {"a": 5.137, "c": 27.725}, "sites": [["Li", "3a", 0, 0, 0], ["Li", "3a", 0, 0, 0.248], ["Li", "3a", 0, 0, 0.4984], ["Li", "3a", 0, 0, 0.7486], ["Ta", "3a", 0, 0, 0.3573], ["Nb", "3a", 0, 0, 0.1076], ["Nb", "3a", 0, 0, 0.6077], ["Nb", "3a", 0, 0, 0.8577], ["O", "9b", 0.0099, 0.3783, 0.4732], ["O", "9b", 0.0105, 0.6318, 0.723], ["O", "9b", 0.0101, 0.6316, 0.2232], ["O", "9b", 0.0108, 0.3799, 0.9732]], "relaxed_in": "r²SCAN", "starting_structure": "an ordered model of a disordered alloy, made by putting other elements into a structure from the Materials Project or the Crystallography Open Database and relaxing it with the learned potential PET-OMat", "slab": {"atoms": 140, "thickness_A": 18.0, "surface_cell": {"a": 8.9, "b": 9.71, "gamma": 72.2}}}, "ground_state": {"method": "r²SCAN", "program": "dft", "energy_above_hull_meV_per_atom": 1, "magnetic_order": "none"}, "run_times": {"this_property": ["The learned potential PET-OMat, first guess at the structure, which DFT may not use (20 atoms): 8 s on 4 vCPUs (AMD EPYC).", "The learned potential PET-OMat, screening and relaxations of candidate slabs, 7 runs: from 10 s (at most 128 atoms) to 15 min (at most 128 atoms, 14 faces) on 16 vCPUs, summing to 38 min.", "r²SCAN single point, 28 runs: from 15 s (40 atoms, 36 k-points) to 9.5 min (200 atoms, 36 k-points, cell with vacuum) on 16 vCPUs (AMD EPYC), summing to 57 min.", "r²SCAN single point, 5 runs (20 atoms): from 17 s (56 k-points) to 29 s (90 k-points) on 4 vCPUs (AMD EPYC), summing to 1.8 min.", "r²SCAN relaxation in a fixed cell, 8 runs (4 k-points, cell with vacuum): from 56 s (100 atoms, 9 steps) to 9.3 min (220 atoms, 21 steps) on 16 vCPUs (AMD EPYC), summing to 24 min.", "r²SCAN single point with band energies, 4 runs (cell with vacuum): from 3.5 min (140 atoms, 9 k-points, bands at 17 k-points) to 5.7 min (220 atoms, 4 k-points, bands at 14 k-points) on 16 vCPUs (AMD EPYC), summing to 17 min.", "r²SCAN single point with band energies (20 atoms, 32 k-points, bands at 1 k-point): 7 s on 4 vCPUs (AMD EPYC).", "HSE06 single point with band energies (20 atoms, 32 k-points, bands at 6 k-points): 30 s on 16 vCPUs (AMD EPYC).", "HSE06 single point, 4 runs (cell with vacuum): from 22 min (100 atoms, 4 k-points) to 77 min (140 atoms, 3 k-points) on 32 vCPUs, summing to 3.2 h.", "Together these used 140 vCPU-hours.", "These runs were for 8 cuts of its faces together."]}}